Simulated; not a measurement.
{"formula": "Sc4Sb2TeSe", "space_group": "P2/m", "property": "electric field gradients and quadrupole couplings", "method": {"name": "r²SCAN", "program": "dft", "known_error": "In our tests on 74 crystals, 83 quadrupole couplings of various elements lay typically 10% from the measured ones, and within 25% four times in five, though small ones can be far off."}, "notes": ["The gradients are for atoms at rest. Vzz is the tensor's principal value of largest size. A coupling is the size of eQVzz/h, for the isotope's tabulated quadrupole moment Q (Stone, IAEA, INDC(NDS)-0833, 2021). A site's number counts its element's sites in the structure's order.", "Spin–orbit coupling is left out, which can move the gradients at and beside Sb and Te. In our tests it moved some heavy elements' by next to nothing, and Bi's in Bi₂Se₃ by over half."], "caution": "Some of these results are doubtful; see the notes after them.", "structure": {"cell": {"a": 7.089, "b": 4.086, "c": 7.095, "beta": 109.41}, "sites": [["Sc", "2m", 0.2469, 0, 0.7384], ["Sc", "2n", 0.2537, 0.5, 0.2608], ["Sb", "1a", 0, 0, 0], ["Sb", "1f", 0, 0.5, 0.5], ["Te", "1e", 0.5, 0.5, 0], ["Se", "1g", 0.5, 0, 0.5]], "relaxed_in": "r²SCAN", "starting_structure": "a calculated one from the Alexandria database"}, "values": {"sites": {"Sc1": {"Vzz_1e21_V_per_m2": 0.65, "asymmetry": 0.26, "isotope": "45Sc", "quadrupole_coupling_size_MHz": 3.47, "highest_NQR_line_MHz": 0.737}, "Sc2": {"Vzz_1e21_V_per_m2": -0.65, "asymmetry": 0.07, "isotope": "45Sc", "quadrupole_coupling_size_MHz": 3.47, "highest_NQR_line_MHz": 0.743}, "Sb1": {"Vzz_1e21_V_per_m2": -0.47, "asymmetry": 0.91, "Vzz_axis": "at 45° to its shortest bond (to Sc)", "isotope": "121Sb", "quadrupole_coupling_size_MHz": 6.16, "highest_NQR_line_MHz": 1.65}, "Sb2": {"Vzz_1e21_V_per_m2": 0.33, "asymmetry": 0.9, "Vzz_axis": "at 48° to its shortest bond (to Sc)", "isotope": "121Sb", "quadrupole_coupling_size_MHz": 4.34, "highest_NQR_line_MHz": 1.17}, "Te": {"Vzz_1e21_V_per_m2": -2.25, "asymmetry": 0.95}, "Se": {"Vzz_1e21_V_per_m2": 1.36, "asymmetry": 0.89}}}, "ground_state": {"method": "r²SCAN", "program": "dft", "energy_above_hull_meV_per_atom": 52, "magnetic_order": "none"}, "notes_on_the_results": {"notes": ["At Sb1, a coarser mesh of k-points changes the gradient by 13%.", "At Sb2, a coarser mesh of k-points changes the gradient by 14%.", "By Löwdin's projections, Sb1's p orbital along the axis of Vzz holds 1.38 electrons, and the two across it 1.37 each on average; Sb2's p orbital along the axis of Vzz holds 1.38 electrons, and the two across it 1.36 each on average. These counts move charge from anions to cations, so they compare only between sites with like neighbours, and to about 0.03 electron. In our tests an imbalance of under 0.2 electron followed the gradient poorly.", "At Sc1, Sc2, Te and Se, a coarser mesh of k-points may change the gradient by up to a quarter, or by 0.04 × 10²¹ V/m² where it is small.", "Where the asymmetry is near 1, Vzz's sign and axis say little."]}, "run_times": {"this_property": ["r²SCAN single point with electric field gradients, 2 runs (8 atoms): 26 s (960 k-points) and 33 s (1,920 k-points) on 16 vCPUs (AMD EPYC).", "r²SCAN single point (8 atoms, 432 k-points): 14 s on 16 vCPUs (AMD EPYC).", "Together these used 19 vCPU-minutes."]}}